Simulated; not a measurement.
{"series": "Ions by the loss of OMe from InClₙ(OMe), in the gas", "what_changes": "the number of Cl ligands, n", "about": "These values are gathered from the members' own records, and the series may have further members that aren't given here. A pair of members is compared in the methods that have both. The methods disagree on it if two put it in opposite orders, each by more than any stated margin, and it's otherwise too close to tell if one is within that margin. Signs are counted likewise. A percentage is null where the mean size is within the margin. Agreement between methods doesn't show that they're right.", "quantities": [{"quantity": "the threshold at 0 K of dissociative attachment, with the electron on what is lost, in eV", "methods_and_checks": ["A threshold is the least energy that an electron has to bring for the parts at rest, with no barrier or resonance calculated, and a negative one means that the step gives out energy. Single points in PySCF, in a triple-zeta basis with diffuse functions (quadruple zeta for CCSD(T)), on ωB97X-D3(BJ) structures, with a shared spin–orbit shift and, unless the value is vertical, zero-point energy. A member may never have been made. Each ion has the lowest form that any start reached. Other isomers weren't searched for, and may lie lower. Thresholds of attachment aren't checked against measurements."], "members": [{"member": "e⁻ + In(OMe) → In + OCH3⁻", "ωB97M-V": 1.89, "PBE0-D3(BJ)": 1.86, "r²SCAN-D4": 1.89, "B2GP-PLYP-D3(BJ)": 1.98, "CCSD(T)": 1.93}, {"member": "e⁻ + InCl(OMe) → InCl + OCH3⁻", "ωB97M-V": -0.49, "PBE0-D3(BJ)": -0.42, "r²SCAN-D4": -0.31, "B2GP-PLYP-D3(BJ)": -0.5, "CCSD(T)": -0.51}, {"member": "e⁻ + InCl2(OMe) → InCl2 + OCH3⁻", "ωB97M-V": 1.38, "PBE0-D3(BJ)": 1.27, "r²SCAN-D4": 1.24, "B2GP-PLYP-D3(BJ)": 1.38, "CCSD(T)": 1.45}], "agreement": {"margin": 0.05, "all methods": {"on_each_member's_sign": {"agree": 3, "disagree": 0}, "on_each_pair's_order": {"agree": 3, "disagree": 0}}, "PBE0-D3(BJ) against ωB97M-V": {"on_each_member's_sign": {"agree": 3, "disagree": 0}, "on_each_pair's_order": {"agree": 3, "disagree": 0}, "mean_difference": -0.0233, "mean_absolute_difference_as_percent_of_the_mean_size": 5.6, "mean_absolute_difference_in_changes_between_members_as_percent_of_their_mean_size": 7.6}, "r²SCAN-D4 against ωB97M-V": {"on_each_member's_sign": {"agree": 3, "disagree": 0}, "on_each_pair's_order": {"agree": 3, "disagree": 0}, "mean_difference": 0.0133, "mean_absolute_difference_as_percent_of_the_mean_size": 8.5, "mean_absolute_difference_in_changes_between_members_as_percent_of_their_mean_size": 13.4}, "B2GP-PLYP-D3(BJ) against ωB97M-V": {"on_each_member's_sign": {"agree": 3, "disagree": 0}, "on_each_pair's_order": {"agree": 3, "disagree": 0}, "mean_difference": 0.0267, "mean_absolute_difference_as_percent_of_the_mean_size": 2.7, "mean_absolute_difference_in_changes_between_members_as_percent_of_their_mean_size": 4.2}, "CCSD(T) against ωB97M-V": {"on_each_member's_sign": {"agree": 3, "disagree": 0}, "on_each_pair's_order": {"agree": 3, "disagree": 0}, "mean_difference": 0.03, "mean_absolute_difference_as_percent_of_the_mean_size": 3.5, "mean_absolute_difference_in_changes_between_members_as_percent_of_their_mean_size": 3.8}}}, {"quantity": "the threshold at 0 K of dissociative ionisation, in eV", "methods_and_checks": ["A threshold is the least energy that an electron has to bring for the parts at rest, with no barrier or resonance calculated, and a negative one means that the step gives out energy. Single points in PySCF, in a triple-zeta basis with diffuse functions (quadruple zeta for CCSD(T)), on ωB97X-D3(BJ) structures, with a shared spin–orbit shift and, unless the value is vertical, zero-point energy. A member may never have been made. Each ion has the lowest form that any start reached. Other isomers weren't searched for, and may lie lower. The check that follows covers only the members that are marked as within it. On 16 measured thresholds of dissociative ionisation (of halomethanes, three hydrides and three carbonyls), ωB97M-V is off by a mean of 0.25 eV (2.1%), which passes the limit of 3% that was set beforehand, as do its trends."], "members": [{"member": "e⁻ + In(OMe) → In⁺ + OCH3 + 2 e⁻", "ωB97M-V": 9.11, "PBE0-D3(BJ)": 9.05, "r²SCAN-D4": 9.19, "B2GP-PLYP-D3(BJ)": 9.21, "CCSD(T)": 9.22}, {"member": "e⁻ + InCl2(OMe) → InCl2⁺ + OCH3 + 2 e⁻", "ωB97M-V": 10.93, "PBE0-D3(BJ)": 10.78, "r²SCAN-D4": 10.87, "B2GP-PLYP-D3(BJ)": 11.01, "CCSD(T)": 11.11}], "agreement": {"margin": 0.05, "all methods": {"on_each_member's_sign": {"agree": 2, "disagree": 0}, "on_each_pair's_order": {"agree": 1, "disagree": 0}}, "PBE0-D3(BJ) against ωB97M-V": {"on_each_member's_sign": {"agree": 2, "disagree": 0}, "on_each_pair's_order": {"agree": 1, "disagree": 0}, "mean_difference": -0.105, "mean_absolute_difference_as_percent_of_the_mean_size": 1.0, "mean_absolute_difference_in_changes_between_members_as_percent_of_their_mean_size": 4.9}, "r²SCAN-D4 against ωB97M-V": {"on_each_member's_sign": {"agree": 2, "disagree": 0}, "on_each_pair's_order": {"agree": 1, "disagree": 0}, "mean_difference": 0.01, "mean_absolute_difference_as_percent_of_the_mean_size": 0.7, "mean_absolute_difference_in_changes_between_members_as_percent_of_their_mean_size": 7.7}, "B2GP-PLYP-D3(BJ) against ωB97M-V": {"on_each_member's_sign": {"agree": 2, "disagree": 0}, "on_each_pair's_order": {"agree": 1, "disagree": 0}, "mean_difference": 0.09, "mean_absolute_difference_as_percent_of_the_mean_size": 0.9, "mean_absolute_difference_in_changes_between_members_as_percent_of_their_mean_size": 1.1}, "CCSD(T) against ωB97M-V": {"on_each_member's_sign": {"agree": 2, "disagree": 0}, "on_each_pair's_order": {"agree": 1, "disagree": 0}, "mean_difference": 0.145, "mean_absolute_difference_as_percent_of_the_mean_size": 1.4, "mean_absolute_difference_in_changes_between_members_as_percent_of_their_mean_size": 3.8}}}, {"quantity": "the threshold at 0 K of dissociative attachment, with the electron on what remains, in eV", "methods_and_checks": ["A threshold is the least energy that an electron has to bring for the parts at rest, with no barrier or resonance calculated, and a negative one means that the step gives out energy. Single points in PySCF, in a triple-zeta basis with diffuse functions (quadruple zeta for CCSD(T)), on ωB97X-D3(BJ) structures, with a shared spin–orbit shift and, unless the value is vertical, zero-point energy. A member may never have been made. Each ion has the lowest form that any start reached. Other isomers weren't searched for, and may lie lower. Thresholds of attachment aren't checked against measurements."], "members": [{"member": "e⁻ + In(OMe) → In⁻ + OCH3", "note": "One determinant may give only part of the spin–orbit lowering of the free In⁻, so thresholds that produce it may be too high.", "ωB97M-V": 3.11, "PBE0-D3(BJ)": 2.86, "r²SCAN-D4": 2.83, "B2GP-PLYP-D3(BJ)": 3.25, "CCSD(T)": 3.17}, {"member": "e⁻ + InCl2(OMe) → InCl2⁻ + OCH3", "ωB97M-V": -0.47, "PBE0-D3(BJ)": -0.57, "r²SCAN-D4": -0.57, "B2GP-PLYP-D3(BJ)": -0.47, "CCSD(T)": -0.37}], "agreement": {"margin": 0.05, "all methods": {"on_each_member's_sign": {"agree": 2, "disagree": 0}, "on_each_pair's_order": {"agree": 1, "disagree": 0}}, "PBE0-D3(BJ) against ωB97M-V": {"on_each_member's_sign": {"agree": 2, "disagree": 0}, "on_each_pair's_order": {"agree": 1, "disagree": 0}, "mean_difference": -0.175, "mean_absolute_difference_as_percent_of_the_mean_size": 9.8, "mean_absolute_difference_in_changes_between_members_as_percent_of_their_mean_size": 4.2}, "r²SCAN-D4 against ωB97M-V": {"on_each_member's_sign": {"agree": 2, "disagree": 0}, "on_each_pair's_order": {"agree": 1, "disagree": 0}, "mean_difference": -0.19, "mean_absolute_difference_as_percent_of_the_mean_size": 10.6, "mean_absolute_difference_in_changes_between_members_as_percent_of_their_mean_size": 5.0}, "B2GP-PLYP-D3(BJ) against ωB97M-V": {"on_each_member's_sign": {"agree": 2, "disagree": 0}, "on_each_pair's_order": {"agree": 1, "disagree": 0}, "mean_difference": 0.07, "mean_absolute_difference_as_percent_of_the_mean_size": 3.9, "mean_absolute_difference_in_changes_between_members_as_percent_of_their_mean_size": 3.9}, "CCSD(T) against ωB97M-V": {"on_each_member's_sign": {"agree": 2, "disagree": 0}, "on_each_pair's_order": {"agree": 1, "disagree": 0}, "mean_difference": 0.08, "mean_absolute_difference_as_percent_of_the_mean_size": 4.5, "mean_absolute_difference_in_changes_between_members_as_percent_of_their_mean_size": 1.1}}}]}